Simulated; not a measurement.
{"formula": "Mg2CoNb2O8", "space_group": "C2/c", "property": "effective masses", "method": {"name": "r²SCAN+U without spin–orbit coupling or phonons, as the bare bands' conductivity masses, averaged over each edge's carriers at 300 K", "program": "The DFT code and BoltzTraP2 26.3.1"}, "notes": ["A carrier's mass is the harmonic mean over directions.", "The distance to the next band is the least at one k-point, among the states within 0.1 eV of the edge.", "A density-of-states mass is that of one band with both spins which would hold as many carriers.", "The moments are held in their order, which a real crystal may have lost at 300 K. Another order, even of nearly the same energy, can halve or double a heavy mass.", "Values are capped at 50 mₑ. A heavier mass is only rough, and the interpolation's noise can make it far too light.", "These masses can depend strongly on the U, and with the same U two codes differed by a quarter in one of our tests. Real carriers in such a crystal may hop as small polarons, which are left out.", "Coordinates of k are in the reciprocal axes of the conventional cell.", "The remaining notes are on the crystal's structure and ground state.", "In our tests on oxides, the gap in r²SCAN with a U missed measured ones by 0.5 eV on average, and was about as often too wide as too narrow.", "r²SCAN+U can choose the wrong magnetic order, or give one to a crystal that really has none."], "caution": "Some of these results are doubtful; see the notes after them.", "structure": {"cell": {"a": 18.871, "b": 5.949, "c": 5.132, "beta": 90.56}, "sites": [["Mg", "8f", 0.2292, 0.1405, 0.253], ["Co", "4e", 0, 0.1486, 0.25], ["Nb", "8f", 0.1151, 0.3306, 0.7557], ["O", "8f", 0.0584, 0.1243, 0.9127], ["O", "8f", 0.0703, 0.3898, 0.4186], ["O", "8f", 0.1873, 0.3959, 0.042], ["O", "8f", 0.1904, 0.1453, 0.6146]], "relaxed_in": "r²SCAN+U (U = 2.3 eV on Co)", "starting_structure": "a calculated one from the Materials Project"}, "values": {"electron_mass_mₑ": 3.8, "electron_masses_by_direction_mₑ": {"at 32° from the normal to the ab plane": 2.4, "at 17° from [10−1]": 3.5, "along b": 11}, "electron_density_of_states_mass_mₑ": 5.6, "effective_density_of_conduction_states_at_300_K_per_cm3": 3.3e+20, "conduction_bottom_at": "near k = (0.03, 0.3, 0.4)", "distance_to_the_next_conduction_band_of_its_spin_eV": 0.0, "distance_to_the_conduction_bottom_of_the_other_spin_eV": 0.25, "hole_mass_mₑ": 7.3, "hole_masses_by_direction_mₑ": {"along b": 4.6, "at 3° from c": 5.6, "at 3° from the normal to the bc plane": "over 50"}, "hole_density_of_states_mass_mₑ": 4.2, "effective_density_of_valence_states_at_300_K_per_cm3": 2.2e+20, "valence_top_at": "Γ", "distance_to_the_next_valence_band_of_its_spin_eV": 0.06, "distance_to_the_valence_top_of_the_other_spin_eV": 0.25}, "ground_state": {"method": "r²SCAN+U", "program": "dft", "energy_above_hull_meV_per_atom": 15, "magnetic_order": "ferromagnetic", "kind_of_order_is_decided_in_this_method": false}, "notes_on_the_results": {"notes": ["Holes, whose edge lies at Γ: 4.64 mₑ along b, 5.60 at 3° from c and 56 at 3° from the normal to the bc plane, with a harmonic mean of 7.28. Their density-of-states mass, that of one band with both spins which would hold as many carriers as all their valleys do, is 4.23 mₑ. At the edge's own wavevector, the next band of its spin lies 0.15 eV lower. Among the states within 0.1 eV of the edge, that vertical distance falls to about 0.06 eV. The other spin's edge lies about 0.25 eV lower.", "The remaining notes are on the crystal's structure and ground state.", "The magnetic order is undecided, since the lowest states are too close to rank with confidence.", "The gap depends on the order: in r²SCAN+U and on the same k-points, another state, with opposed spins and no net moment, has a gap that is 0.09 eV wider."], "on_the_method": {"known_error": "We have no test on magnets or on bands as narrow as its electrons' and holes', whose masses depend strongly on the functional and the U, and whose real carriers often hop as small polarons."}}, "run_times": {"this_property": ["r²SCAN+U single point with band energies, 7 runs (26 atoms, 160 k-points, spin-polarised): from 28 s (bands at 1 k-point) to 93 s (bands at 320 k-points) on 16 vCPUs (AMD EPYC), summing to 6.9 min.", "BoltzTraP2, band interpolation and Boltzmann transport (26 atoms, 16 bands, 601 irreducible k-points): 44 s on 4 vCPUs (AMD EPYC).", "Together these used 1.9 vCPU-hours."]}}